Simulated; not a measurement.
{"material": "amorphous SiO₂/largely crystalline HfO₂ with an oxide layer of Po, at 3.6×10¹⁴ cations/cm²", "family": "thinner and thicker dipole layers between amorphous silica and largely crystalline hafnia", "design": {"dopant": "Po", "codopant": null, "share": 50, "cations": 4}, "added_cations_1e14_per_cm2": {"Po": 3.63}, "method": "Learned potentials made this structure. NEP89 quenched the two films, and PET-MAD relaxed them, and then, with every mass set to 25 u, melted the middle of the stack at 5000 K, held it at 3200 K for 4.5 ps, cooled it to 1400 K in 9 ps and then to 100 K, and relaxed it. r²SCAN at 500 eV (PAW, Γ point, dipole correction) then relaxed it for up to 12 steps, towards 0.12 eV/Å. Atoms tagged 0 stayed where the potentials put them, and those tagged 2 moved as one body. The undoped stacks' and crystalline oxides' values were calculated beforehand in the DFT code, with the same PAW files. A threshold shift is the vacuum step of a blank, which is the same stack with a layer of HfO₂, less this stack's. The blank's layer has as many cations as this one. What HSE06 adds to the blank is taken from a blank with eight. No cell was tested for whether bonds still join the silica to the hafnia.", "check_against_measurements": "At this dose the method failed its check. With La, Al and Y, mean shifts from the blank were 0.165 V off, where predicting no shift gives 0.166, though the three came out in the measured order. From the stack with no layer, which wasn't the check's zero, they were 0.05 V off. The measured values were interpolated or scaled from other doses, and the other elements and quantities are unchecked at this one. No measured shift was compared for Po.", "limits": "There is no silicon channel, gate metal or fixed charge, and the layer was put at the interface by hand. The potentials have no explicit long-range electrostatics. PET-MAD's energies favour large dipoles more than r²SCAN's do, so it probably exaggerates differences between layers. The slab's free faces can set its gap. The melt's height is fixed by an assumed volume for each oxide, which the added thickness mostly repeats.", "note": "This is one small glass. Its step scatters from glass to glass by 0.6 to 1.2 V, depending on the layer, so only the mean of many is a prediction. A state's shares are as the DFT code divides it among the atoms, and another division would give other shares.", "zero_of_the_shifts": "The blank only adds HfO₂ to HfO₂, which should shift nothing, yet its vacuum step lies 0.21 ± 0.05 V from that of the stack with no layer, for an unknown cause. So the zero of these shifts is unsure by about that much, and those from the blank were mostly more negative than the measured ones.", "threshold_shift_of_all_cells_V": {"mean": -0.795, "standard_error": 0.072, "cells": 125, "mean_from_the_stack_with_no_layer": -0.567}, "r2SCAN": {"vacuum_step_hafnia_less_silica_eV": -0.979, "slab_gap_eV": 2.844, "highest_filled_state_shares": {"O": 0.95, "Si": 0.0, "Hf": 0.05, "Po": 0.0}, "lowest_empty_state_shares": {"O": 0.46, "Si": 0.01, "Hf": 0.05, "Po": 0.47}, "threshold_shift_V": -0.906, "largest_force_left_eV_per_angstrom": 0.101, "dopants": {"Po": {"effective_coordination_number": 3.43, "oxygen_bond_angstrom": 2.058, "share_of_its_oxygens_on_Si": 0.46, "share_of_its_oxygens_on_Hf": 0.54}}, "Si_O_Si_bridges": 42, "oxygens_on_one_Si": 14, "O_O_bonds": 0}, "structure_from_the_learned_potentials": {"cell_angstrom": [10.5, 10.5, 29.0], "elements": "O O Si O Si Si Si O O O O Si O O O O O O O Si O Si O Si O Si Si O O Si O Si O O O O O Si O O Si O Si Si O O Si O O O O Si Si O O O Si O Si O O O O O O O O Si O Si Si O Hf O O Hf O Hf O O Hf O Hf O O O O O Hf Hf O O Hf O O O O Hf O O Hf O O O O O O O Hf Hf O O O O Hf O Hf O Hf Hf O O Hf Hf Hf O O Hf O O Hf O Hf O O O O Hf O Hf O O O O O O O O Po O Po O O Po O Po", "tags": "011100011011011010010101011011011011110001000101111110110001100010011101221111111222212112211211212112111122122121222221122211212222211122112121111111111111", "positions_angstrom": [[1.367, 3.552, 9.407], [0.934, 5.192, 11.143], [6.695, 5.138, 9.975], [4.164, 6.795, 13.015], [2.68, 0.043, 7.612], [1.785, 3.06, 7.91], [7.221, 2.867, 6.295], [4.974, 2.46, 12.07], [8.915, 9.801, 11.304], [1.906, 1.447, 7.844], [6.299, 10.39, 11.94], [5.079, 7.225, 11.758], [5.672, 4.278, 8.999], [4.961, 0.449, 16.137], [6.499, 7.812, 12.333], [3.459, 10.0, 8.958], [0.732, 10.258, 12.353], [0.466, 3.497, 6.985], [2.461, 7.602, 8.937], [0.428, 0.215, 13.938], [6.526, 1.433, 5.894], [2.976, 6.095, 13.86], [8.234, 2.994, 7.648], [7.545, 10.473, 10.784], [9.153, 5.465, 6.918], [6.813, 5.748, 15.208], [8.593, 2.032, 14.035], [6.089, 9.77, 7.128], [9.277, 0.545, 13.867], [6.3, 1.581, 12.146], [8.081, 5.749, 9.236], [10.477, 9.301, 11.259], [1.992, 2.746, 12.103], [5.876, 3.805, 6.508], [0.932, 1.573, 14.713], [0.079, 7.732, 11.644], [5.652, 6.174, 10.682], [1.945, 3.922, 10.909], [10.291, 7.312, 8.231], [7.688, 7.738, 7.706], [4.943, 3.433, 7.819], [6.983, 1.761, 13.656], [8.811, 6.591, 8.039], [9.366, 3.856, 6.765], [3.839, 0.305, 6.464], [4.028, 8.283, 11.064], [5.399, 0.698, 6.86], [3.485, 4.31, 11.27], [9.413, 5.694, 12.708], [1.268, 9.292, 19.926], [9.904, 3.997, 17.954], [0.342, 6.246, 12.173], [8.228, 4.58, 12.634], [5.242, 8.067, 8.918], [7.414, 4.407, 11.249], [6.842, 3.843, 18.055], [3.756, 8.474, 9.489], [8.5, 3.417, 5.376], [6.584, 8.789, 8.296], [7.423, 1.621, 10.902], [1.41, 6.378, 13.401], [1.533, 9.385, 7.315], [3.312, 3.668, 7.608], [7.314, 9.8, 9.344], [3.313, 4.529, 13.818], [0.505, 9.265, 9.708], [5.182, 1.82, 8.051], [8.143, 10.34, 18.735], [8.972, 3.166, 12.927], [3.521, 3.225, 12.713], [1.046, 8.33, 8.494], [0.94, 9.452, 14.838], [8.368, 9.526, 22.09], [4.87, 0.462, 23.617], [6.923, 9.18, 18.102], [1.131, 0.041, 18.331], [1.606, 8.69, 17.332], [5.035, 5.081, 18.08], [8.302, 5.722, 16.03], [4.866, 9.189, 19.915], [10.184, 2.642, 19.49], [10.115, 5.394, 21.808], [1.363, 4.275, 22.094], [3.118, 0.138, 21.805], [3.116, 5.385, 21.799], [8.232, 9.293, 20.071], [10.118, 0.143, 21.797], [6.311, 7.303, 15.083], [1.274, 5.181, 18.178], [6.617, 6.861, 23.19], [1.365, 0.46, 23.618], [2.923, 6.886, 15.312], [5.094, 10.403, 18.156], [1.363, 2.902, 23.568], [4.808, 3.93, 19.816], [10.049, 6.63, 17.74], [4.862, 2.904, 23.572], [0.335, 2.838, 16.174], [3.115, 2.86, 21.612], [6.624, 6.379, 18.024], [6.707, 2.503, 19.507], [8.364, 5.714, 23.624], [3.693, 2.181, 14.152], [1.314, 4.097, 19.929], [1.306, 6.796, 19.558], [4.33, 3.117, 17.404], [10.116, 8.117, 21.611], [6.616, 8.115, 21.607], [8.306, 5.248, 18.339], [10.117, 6.864, 23.196], [4.867, 5.712, 23.613], [4.833, 6.623, 19.704], [10.118, 2.867, 21.61], [8.449, 6.747, 19.741], [3.117, 6.859, 23.187], [3.117, 8.111, 21.603], [10.118, 1.61, 23.192], [6.618, 0.142, 21.8], [6.618, 1.608, 23.195], [3.147, 2.476, 19.2], [9.606, 9.637, 18.178], [8.368, 0.46, 23.618], [1.366, 9.525, 22.089], [3.117, 1.608, 23.196], [10.105, 7.972, 19.486], [4.928, 1.417, 19.56], [8.366, 8.156, 23.563], [3.206, 7.694, 19.323], [4.866, 8.153, 23.561], [8.369, 2.902, 23.565], [4.866, 4.27, 22.093], [6.618, 5.39, 21.802], [8.367, 4.277, 22.095], [3.038, 0.628, 18.06], [8.405, 3.948, 20.006], [1.887, 3.296, 17.598], [1.369, 8.154, 23.562], [4.868, 9.524, 22.089], [8.624, 1.282, 19.646], [6.561, 7.779, 19.53], [1.369, 5.713, 23.619], [1.364, 1.496, 19.783], [6.612, 2.863, 21.614], [10.444, 1.502, 17.612], [6.962, 0.958, 18.112], [8.918, 2.659, 15.471], [4.123, 8.577, 17.596], [7.153, 5.022, 13.784], [5.113, 2.427, 15.597], [8.883, 8.036, 14.203], [10.119, 6.738, 15.613], [5.628, 4.994, 15.97], [3.139, 5.919, 17.988], [2.912, 8.902, 15.809], [0.668, 4.964, 15.934], [7.106, 8.834, 13.989]]}, "structure_after_r2SCAN": {"cell_angstrom": [10.5, 10.5, 29.0], "elements": "O O Si O Si Si Si O O O O Si O O O O O O O Si O Si O Si O Si Si O O Si O Si O O O O O Si O O Si O Si Si O O Si O O O O Si Si O O O Si O Si O O O O O O O O Si O Si Si O Hf O O Hf O Hf O O Hf O Hf O O O O O Hf Hf O O Hf O O O O Hf O O Hf O O O O O O O Hf Hf O O O O Hf O Hf O Hf Hf O O Hf Hf Hf O O Hf O O Hf O Hf O O O O Hf O Hf O O O O O O O O Po O Po O O Po O Po", "tags": "011100011011011010010101011011011011110001000101111110110001100010011101221111111222212112211211212112111122122121222221122211212222211122112121111111111111", "positions_angstrom": [[1.367, 3.552, 9.407], [0.643, 4.885, 11.227], [6.71, 5.118, 9.954], [4.051, 6.564, 12.929], [2.68, 0.043, 7.612], [1.785, 3.06, 7.91], [7.221, 2.867, 6.295], [4.882, 2.371, 11.911], [8.844, 9.645, 11.298], [1.906, 1.447, 7.844], [6.176, 10.282, 11.853], [5.008, 7.129, 11.764], [5.672, 4.278, 8.999], [4.776, -0.042, 15.881], [6.35, 7.748, 12.469], [3.459, 10.0, 8.958], [0.652, 9.943, 12.383], [0.466, 3.497, 6.985], [2.461, 7.602, 8.937], [0.231, -0.035, 13.901], [6.526, 1.433, 5.894], [2.87, 5.827, 13.751], [8.234, 2.994, 7.648], [7.502, 10.38, 10.813], [9.153, 5.465, 6.918], [6.527, 5.394, 15.111], [8.43, 1.829, 13.935], [6.089, 9.77, 7.128], [9.096, 0.343, 13.745], [6.175, 1.454, 12.048], [8.081, 5.749, 9.236], [10.38, 9.118, 11.214], [1.952, 2.509, 11.979], [5.876, 3.805, 6.508], [0.778, 1.365, 14.523], [-0.11, 7.507, 11.483], [5.689, 6.148, 10.687], [1.828, 3.79, 10.932], [10.291, 7.312, 8.231], [7.688, 7.738, 7.706], [4.943, 3.433, 7.819], [6.817, 1.627, 13.571], [8.811, 6.591, 8.039], [9.366, 3.856, 6.765], [3.839, 0.305, 6.464], [3.995, 8.22, 11.063], [5.399, 0.698, 6.86], [3.328, 4.272, 11.293], [9.294, 5.584, 12.891], [0.987, 8.773, 19.662], [9.672, 3.556, 17.78], [0.189, 6.082, 12.155], [8.126, 4.436, 12.616], [5.242, 8.067, 8.918], [7.458, 4.324, 11.163], [6.553, 3.328, 17.826], [3.756, 8.474, 9.489], [8.5, 3.417, 5.376], [6.584, 8.789, 8.296], [7.402, 1.527, 10.922], [1.343, 6.272, 13.275], [1.533, 9.385, 7.315], [3.312, 3.668, 7.608], [7.314, 9.8, 9.344], [3.162, 4.256, 13.778], [0.505, 9.265, 9.708], [5.182, 1.82, 8.051], [7.869, 9.823, 18.48], [8.866, 3.025, 12.914], [3.433, 3.023, 12.631], [1.046, 8.33, 8.494], [0.678, 9.293, 14.938], [8.072, 8.958, 21.844], [4.574, -0.107, 23.371], [6.657, 8.666, 17.827], [0.843, -0.472, 18.046], [1.385, 8.092, 17.183], [4.731, 4.591, 17.891], [8.031, 5.321, 15.88], [4.587, 8.676, 19.666], [9.902, 2.113, 19.26], [9.819, 4.826, 21.562], [1.067, 3.706, 21.848], [2.822, -0.43, 21.56], [2.82, 4.817, 21.553], [7.944, 8.758, 19.809], [9.822, -0.425, 21.552], [5.988, 6.945, 15.112], [1.008, 4.731, 18.023], [6.322, 6.293, 22.944], [1.07, -0.108, 23.372], [2.814, 6.503, 15.235], [4.825, 9.91, 17.921], [1.067, 2.334, 23.322], [4.519, 3.411, 19.598], [9.78, 6.181, 17.549], [4.566, 2.335, 23.326], [0.132, 2.489, 16.027], [2.819, 2.291, 21.366], [6.333, 5.86, 17.808], [6.42, 1.984, 19.276], [8.069, 5.145, 23.378], [3.646, 1.894, 13.981], [1.059, 3.538, 19.706], [1.016, 6.273, 19.403], [4.062, 2.622, 17.199], [9.82, 7.548, 21.365], [6.32, 7.547, 21.361], [8.018, 4.732, 18.136], [9.821, 6.296, 22.95], [4.571, 5.144, 23.367], [4.546, 6.123, 19.472], [9.822, 2.299, 21.364], [8.158, 6.222, 19.515], [2.822, 6.29, 22.941], [2.821, 7.543, 21.357], [9.822, 1.042, 22.946], [6.322, -0.426, 21.554], [6.322, 1.04, 22.95], [2.845, 1.966, 18.986], [9.332, 9.14, 17.925], [8.072, -0.108, 23.372], [1.071, 8.957, 21.843], [2.821, 1.04, 22.95], [9.817, 7.473, 19.268], [4.63, 0.902, 19.308], [8.07, 7.587, 23.318], [2.905, 7.2, 19.112], [4.57, 7.585, 23.315], [8.073, 2.334, 23.32], [4.57, 3.702, 21.847], [6.322, 4.822, 21.556], [8.071, 3.709, 21.85], [2.751, 0.106, 17.737], [8.109, 3.394, 19.759], [1.656, 2.851, 17.402], [1.073, 7.586, 23.316], [4.572, 8.956, 21.844], [8.346, 0.747, 19.401], [6.274, 7.269, 19.287], [1.073, 5.144, 23.374], [1.083, 0.945, 19.519], [6.316, 2.295, 21.369], [10.197, 1.049, 17.374], [6.687, 0.454, 17.865], [8.675, 2.375, 15.408], [3.901, 8.094, 17.359], [6.914, 4.819, 13.632], [4.978, 1.994, 15.481], [8.566, 7.893, 14.428], [9.843, 6.325, 15.478], [5.368, 4.509, 15.767], [2.856, 5.451, 17.786], [2.69, 8.484, 15.695], [0.427, 4.591, 15.751], [6.765, 8.584, 14.247]]}, "run_times": ["melt and quench of 2 cells with the learned potential PET-MAD, 64 runs (156 atoms): 1,996 to 5,693 s each on 4 vCPUs (AMD EPYC, Intel Xeon).", "r²SCAN relaxation, 128 runs (156 atoms): 351 to 2,498 s each on 16 vCPUs (AMD EPYC, Intel Xeon).", "HSE06 single point, 4 runs (156 atoms): 860 to 1,402 s each on 16 vCPUs (AMD EPYC, Intel Xeon)."]}